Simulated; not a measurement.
{"series": "dissociative adsorption, as the face changes (reaction: NH₃(g) → NH₂* + H*; crystal: Ge; cover of the other sites: none)", "what_changes": "the face", "about": "These values are gathered from the members' own records, and the series may have further members that aren't given here. A pair of members is compared in the methods that have both. The methods disagree on it if two put it in opposite orders, each by more than any stated margin, and it's otherwise too close to tell if one is within that margin. Signs are counted likewise. A percentage is null where the mean size is within the margin. Agreement between methods doesn't show that they're right.", "quantities": [{"quantity": "the barrier from the lowest earlier minimum on the surface to the saddle, in eV", "methods_and_checks": ["Plane-wave PAW DFT on slabs in the DFT code, with no zero-point terms. A learned potential proposed the structures, r²SCAN+rVV10 converged them, and any other method is a single point on those. This sort of step missed our check against measurements. Against 3 measured activation energies of hydrides' and HCl's sticking on Si(001) and Ge(001), with zero-point terms added and the lowest of our mechanisms for each, r²SCAN+rVV10 was off by 0.33 eV on average (98% of their mean size), and too low in each. On the same structures the error was 0.26 eV (77%) in HSE06-D3(BJ), 0.21 eV (62%) in rev-vdW-DF2, 0.19 eV (57%) in RPBE. An apparent activation energy of sticking is only a rough measure of the saddle's energy from the gas. RPBE has no dispersion term, so can put a state that dispersion binds, as it does a large adsorbed molecule, far too high. The methods' agreement is therefore also counted without it."], "members": [{"member": "(001)-2×1, at the two atoms of one dimer (bare Ge and bare Ge)", "r²SCAN+rVV10": 1.32, "HSE06-D3(BJ)": 1.44, "rev-vdW-DF2": 1.34, "RPBE": 1.4}, {"member": "(111)-2×2 with adatoms, at an adatom and the nearest rest atom (bare Ge and bare Ge)", "r²SCAN+rVV10": 0.81, "HSE06-D3(BJ)": 0.95, "rev-vdW-DF2": 0.88, "RPBE": 1.02}], "agreement": {"margin": 0.03, "all methods but RPBE": {"on_each_member's_sign": {"agree": 2, "disagree": 0}, "on_each_pair's_order": {"agree": 1, "disagree": 0}}, "all methods": {"on_each_member's_sign": {"agree": 2, "disagree": 0}, "on_each_pair's_order": {"agree": 1, "disagree": 0}}, "HSE06-D3(BJ) against r²SCAN+rVV10": {"on_each_member's_sign": {"agree": 2, "disagree": 0}, "on_each_pair's_order": {"agree": 1, "disagree": 0}, "mean_difference": 0.13, "mean_absolute_difference_as_percent_of_the_mean_size": 12.2, "mean_absolute_difference_in_changes_between_members_as_percent_of_their_mean_size": 3.9}, "rev-vdW-DF2 against r²SCAN+rVV10": {"on_each_member's_sign": {"agree": 2, "disagree": 0}, "on_each_pair's_order": {"agree": 1, "disagree": 0}, "mean_difference": 0.045, "mean_absolute_difference_as_percent_of_the_mean_size": 4.2, "mean_absolute_difference_in_changes_between_members_as_percent_of_their_mean_size": 9.8}, "RPBE against r²SCAN+rVV10": {"on_each_member's_sign": {"agree": 2, "disagree": 0}, "on_each_pair's_order": {"agree": 1, "disagree": 0}, "mean_difference": 0.145, "mean_absolute_difference_as_percent_of_the_mean_size": 13.6, "mean_absolute_difference_in_changes_between_members_as_percent_of_their_mean_size": 25.5}}}, {"quantity": "the largest rise on the whole way from the reactants to the products, any desorption included, in eV", "methods_and_checks": ["Plane-wave PAW DFT on slabs in the DFT code, with no zero-point terms. A learned potential proposed the structures, r²SCAN+rVV10 converged them, and any other method is a single point on those. This sort of step missed our check against measurements. Against 3 measured activation energies of hydrides' and HCl's sticking on Si(001) and Ge(001), with zero-point terms added and the lowest of our mechanisms for each, r²SCAN+rVV10 was off by 0.33 eV on average (98% of their mean size), and too low in each. On the same structures the error was 0.26 eV (77%) in HSE06-D3(BJ), 0.21 eV (62%) in rev-vdW-DF2, 0.19 eV (57%) in RPBE. An apparent activation energy of sticking is only a rough measure of the saddle's energy from the gas. RPBE has no dispersion term, so can put a state that dispersion binds, as it does a large adsorbed molecule, far too high. The methods' agreement is therefore also counted without it."], "members": [{"member": "(001)-2×1, at the two atoms of one dimer (bare Ge and bare Ge)", "r²SCAN+rVV10": 1.32, "HSE06-D3(BJ)": 1.44, "rev-vdW-DF2": 1.34, "RPBE": 1.4}, {"member": "(111)-2×2 with adatoms, at an adatom and the nearest rest atom (bare Ge and bare Ge)", "r²SCAN+rVV10": 0.81, "HSE06-D3(BJ)": 0.95, "rev-vdW-DF2": 0.88, "RPBE": 1.02}], "agreement": {"margin": 0.03, "all methods but RPBE": {"on_each_member's_sign": {"agree": 2, "disagree": 0}, "on_each_pair's_order": {"agree": 1, "disagree": 0}}, "all methods": {"on_each_member's_sign": {"agree": 2, "disagree": 0}, "on_each_pair's_order": {"agree": 1, "disagree": 0}}, "HSE06-D3(BJ) against r²SCAN+rVV10": {"on_each_member's_sign": {"agree": 2, "disagree": 0}, "on_each_pair's_order": {"agree": 1, "disagree": 0}, "mean_difference": 0.13, "mean_absolute_difference_as_percent_of_the_mean_size": 12.2, "mean_absolute_difference_in_changes_between_members_as_percent_of_their_mean_size": 3.9}, "rev-vdW-DF2 against r²SCAN+rVV10": {"on_each_member's_sign": {"agree": 2, "disagree": 0}, "on_each_pair's_order": {"agree": 1, "disagree": 0}, "mean_difference": 0.045, "mean_absolute_difference_as_percent_of_the_mean_size": 4.2, "mean_absolute_difference_in_changes_between_members_as_percent_of_their_mean_size": 9.8}, "RPBE against r²SCAN+rVV10": {"on_each_member's_sign": {"agree": 2, "disagree": 0}, "on_each_pair's_order": {"agree": 1, "disagree": 0}, "mean_difference": 0.145, "mean_absolute_difference_as_percent_of_the_mean_size": 13.6, "mean_absolute_difference_in_changes_between_members_as_percent_of_their_mean_size": 25.5}}}, {"quantity": "the saddle's energy from the gas, in eV", "methods_and_checks": ["Plane-wave PAW DFT on slabs in the DFT code, with no zero-point terms. A learned potential proposed the structures, r²SCAN+rVV10 converged them, and any other method is a single point on those. This sort of step missed our check against measurements. Against 3 measured activation energies of hydrides' and HCl's sticking on Si(001) and Ge(001), with zero-point terms added and the lowest of our mechanisms for each, r²SCAN+rVV10 was off by 0.33 eV on average (98% of their mean size), and too low in each. On the same structures the error was 0.26 eV (77%) in HSE06-D3(BJ), 0.21 eV (62%) in rev-vdW-DF2, 0.19 eV (57%) in RPBE. An apparent activation energy of sticking is only a rough measure of the saddle's energy from the gas. RPBE has no dispersion term, so can put a state that dispersion binds, as it does a large adsorbed molecule, far too high. The methods' agreement is therefore also counted without it."], "members": [{"member": "(001)-2×1, at the two atoms of one dimer (bare Ge and bare Ge)", "r²SCAN+rVV10": 0.12, "HSE06-D3(BJ)": 0.28, "rev-vdW-DF2": 0.36, "RPBE": 0.77}, {"member": "(111)-2×2 with adatoms, at an adatom and the nearest rest atom (bare Ge and bare Ge)", "r²SCAN+rVV10": 0.36, "HSE06-D3(BJ)": 0.48, "rev-vdW-DF2": 0.5, "RPBE": 0.9}], "agreement": {"margin": 0.03, "all methods but RPBE": {"on_each_member's_sign": {"agree": 2, "disagree": 0}, "on_each_pair's_order": {"agree": 1, "disagree": 0}}, "all methods": {"on_each_member's_sign": {"agree": 2, "disagree": 0}, "on_each_pair's_order": {"agree": 1, "disagree": 0}}, "HSE06-D3(BJ) against r²SCAN+rVV10": {"on_each_member's_sign": {"agree": 2, "disagree": 0}, "on_each_pair's_order": {"agree": 1, "disagree": 0}, "mean_difference": 0.14, "mean_absolute_difference_as_percent_of_the_mean_size": 58.3, "mean_absolute_difference_in_changes_between_members_as_percent_of_their_mean_size": 16.7}, "rev-vdW-DF2 against r²SCAN+rVV10": {"on_each_member's_sign": {"agree": 2, "disagree": 0}, "on_each_pair's_order": {"agree": 1, "disagree": 0}, "mean_difference": 0.19, "mean_absolute_difference_as_percent_of_the_mean_size": 79.2, "mean_absolute_difference_in_changes_between_members_as_percent_of_their_mean_size": 41.7}, "RPBE against r²SCAN+rVV10": {"on_each_member's_sign": {"agree": 2, "disagree": 0}, "on_each_pair's_order": {"agree": 1, "disagree": 0}, "mean_difference": 0.595, "mean_absolute_difference_as_percent_of_the_mean_size": 247.9, "mean_absolute_difference_in_changes_between_members_as_percent_of_their_mean_size": 45.8}}}, {"quantity": "the adsorption energy, in eV", "methods_and_checks": ["Plane-wave PAW DFT on slabs in the DFT code, with no zero-point terms. A learned potential proposed the structures, r²SCAN+rVV10 converged them, and any other method is a single point on those. This sort of step missed our check against measurements. Against 3 measured activation energies of hydrides' and HCl's sticking on Si(001) and Ge(001), with zero-point terms added and the lowest of our mechanisms for each, r²SCAN+rVV10 was off by 0.33 eV on average (98% of their mean size), and too low in each. On the same structures the error was 0.26 eV (77%) in HSE06-D3(BJ), 0.21 eV (62%) in rev-vdW-DF2, 0.19 eV (57%) in RPBE. An apparent activation energy of sticking is only a rough measure of the saddle's energy from the gas. RPBE has no dispersion term, so can put a state that dispersion binds, as it does a large adsorbed molecule, far too high. The methods' agreement is therefore also counted without it."], "members": [{"member": "(001)-2×1, at the two atoms of one dimer (bare Ge and bare Ge)", "r²SCAN+rVV10": -1.2, "HSE06-D3(BJ)": -1.16, "rev-vdW-DF2": -0.98, "RPBE": -0.63}, {"member": "(111)-2×2 with adatoms, at an adatom and the nearest rest atom (bare Ge and bare Ge)", "r²SCAN+rVV10": -0.45, "HSE06-D3(BJ)": -0.47, "rev-vdW-DF2": -0.38, "RPBE": -0.12}], "agreement": {"margin": 0.03, "all methods but RPBE": {"on_each_member's_sign": {"agree": 2, "disagree": 0}, "on_each_pair's_order": {"agree": 1, "disagree": 0}}, "all methods": {"on_each_member's_sign": {"agree": 2, "disagree": 0}, "on_each_pair's_order": {"agree": 1, "disagree": 0}}, "HSE06-D3(BJ) against r²SCAN+rVV10": {"on_each_member's_sign": {"agree": 2, "disagree": 0}, "on_each_pair's_order": {"agree": 1, "disagree": 0}, "mean_difference": 0.01, "mean_absolute_difference_as_percent_of_the_mean_size": 3.6, "mean_absolute_difference_in_changes_between_members_as_percent_of_their_mean_size": 8.0}, "rev-vdW-DF2 against r²SCAN+rVV10": {"on_each_member's_sign": {"agree": 2, "disagree": 0}, "on_each_pair's_order": {"agree": 1, "disagree": 0}, "mean_difference": 0.145, "mean_absolute_difference_as_percent_of_the_mean_size": 17.6, "mean_absolute_difference_in_changes_between_members_as_percent_of_their_mean_size": 20.0}, "RPBE against r²SCAN+rVV10": {"on_each_member's_sign": {"agree": 2, "disagree": 0}, "on_each_pair's_order": {"agree": 1, "disagree": 0}, "mean_difference": 0.45, "mean_absolute_difference_as_percent_of_the_mean_size": 54.5, "mean_absolute_difference_in_changes_between_members_as_percent_of_their_mean_size": 32.0}}}, {"quantity": "the reaction energy, in eV", "methods_and_checks": ["Plane-wave PAW DFT on slabs in the DFT code, with no zero-point terms. A learned potential proposed the structures, r²SCAN+rVV10 converged them, and any other method is a single point on those. This sort of step missed our check against measurements. Against 3 measured activation energies of hydrides' and HCl's sticking on Si(001) and Ge(001), with zero-point terms added and the lowest of our mechanisms for each, r²SCAN+rVV10 was off by 0.33 eV on average (98% of their mean size), and too low in each. On the same structures the error was 0.26 eV (77%) in HSE06-D3(BJ), 0.21 eV (62%) in rev-vdW-DF2, 0.19 eV (57%) in RPBE. An apparent activation energy of sticking is only a rough measure of the saddle's energy from the gas. RPBE has no dispersion term, so can put a state that dispersion binds, as it does a large adsorbed molecule, far too high. The methods' agreement is therefore also counted without it."], "members": [{"member": "(001)-2×1, at the two atoms of one dimer (bare Ge and bare Ge)", "r²SCAN+rVV10": -1.01, "HSE06-D3(BJ)": -0.91, "rev-vdW-DF2": -0.63, "RPBE": -0.31}, {"member": "(111)-2×2 with adatoms, at an adatom and the nearest rest atom (bare Ge and bare Ge)", "r²SCAN+rVV10": -0.52, "HSE06-D3(BJ)": -0.52, "rev-vdW-DF2": -0.17, "RPBE": 0.02}], "agreement": {"margin": 0.03, "all methods but RPBE": {"on_each_member's_sign": {"agree": 2, "disagree": 0}, "on_each_pair's_order": {"agree": 1, "disagree": 0}}, "all methods": {"on_each_member's_sign": {"agree": 1, "disagree": 0, "too_close_to_tell": 1}, "on_each_pair's_order": {"agree": 1, "disagree": 0}}, "HSE06-D3(BJ) against r²SCAN+rVV10": {"on_each_member's_sign": {"agree": 2, "disagree": 0}, "on_each_pair's_order": {"agree": 1, "disagree": 0}, "mean_difference": 0.05, "mean_absolute_difference_as_percent_of_the_mean_size": 6.5, "mean_absolute_difference_in_changes_between_members_as_percent_of_their_mean_size": 20.4}, "rev-vdW-DF2 against r²SCAN+rVV10": {"on_each_member's_sign": {"agree": 2, "disagree": 0}, "on_each_pair's_order": {"agree": 1, "disagree": 0}, "mean_difference": 0.365, "mean_absolute_difference_as_percent_of_the_mean_size": 47.7, "mean_absolute_difference_in_changes_between_members_as_percent_of_their_mean_size": 6.1}, "RPBE against r²SCAN+rVV10": {"on_each_member's_sign": {"agree": 1, "disagree": 0, "too_close_to_tell": 1}, "on_each_pair's_order": {"agree": 1, "disagree": 0}, "mean_difference": 0.62, "mean_absolute_difference_as_percent_of_the_mean_size": 81.0, "mean_absolute_difference_in_changes_between_members_as_percent_of_their_mean_size": 32.7}}}]}